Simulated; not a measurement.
{"formula": "Co2Ni7", "space_group": "P-31m", "property": "Bader charges", "method": {"name": "r²SCAN, with Bader's analysis of the density", "program": "our DFT code", "known_error": "In our tests on over 100 crystals, our DFT code's and VASP's mean charges of an element differed by 0.01 e in the median, and by about 0.3 e at most, in perchlorates, where our DFT code's match a calculation with all the electrons."}, "notes": ["A Bader charge is not an oxidation state: in a salt it's usually smaller, and in an alloy it also counts how the atoms share the space.", "Our own script averages the atoms' charges, and gives any maximum of the density on a bond between two like atoms of a non-metal or metalloid to those atoms.", "Electrons between the atoms, as in an electride, count as an atom's unless the density has a maximum there.", "The remaining notes are on the crystal's structure and ground state.", "r²SCAN puts the magnetic metals Cr, Fe and Co too low in energy beside many of their compounds, so one that has been made can seem unstable, most of all where that element is among its competing phases.", "r²SCAN can give a metal moments that are too large, or that the real one lacks, and can choose the wrong order."], "values": {"mean_charges_e": {"Co": 0.16, "Ni": -0.05}, "mean_basin_volumes_Å3": {"Co": 10.3, "Ni": 10.6}}, "structure": {"cell": {"a": 4.256, "c": 6.049}, "sites": [["Co", "2c", "1/3", "2/3", 0], ["Ni", "1a", 0, 0, 0], ["Ni", "6k", 0.3355, 0, 0.3322]], "relaxed_in": "r²SCAN", "starting_structure": "a calculated one from the Alexandria database"}, "ground_state": {"method": "r²SCAN", "program": "our DFT code", "energy_above_hull_meV_per_atom": 13, "magnetic_order": "ferromagnetic"}, "run_times": {"this_property": ["Our DFT code, r²SCAN single point with Bader charges (9 atoms, 1,152 k-points, spin-polarised): 40 s on 16 vCPUs (AMD EPYC)."]}}